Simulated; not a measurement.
{"formula": "LuGa", "space_group": "Cmcm", "property": "Bader charges", "method": {"name": "r²SCAN, with Bader's analysis of the density", "program": "our DFT code", "known_error": "In our tests on over 100 crystals, our DFT code's and VASP's mean charges of an element differed by 0.01 e in the median, and by about 0.3 e at most, in perchlorates, where our DFT code's match a calculation with all the electrons."}, "notes": ["A Bader charge is not an oxidation state: in a salt it's usually smaller, and in an alloy it also counts how the atoms share the space.", "Our own script averages the atoms' charges, and gives any maximum of the density on a bond between two like atoms of a non-metal or metalloid to those atoms.", "Electrons between the atoms, as in an electride, count as an atom's unless the density has a maximum there."], "caution": "The crystal's structure or ground state is in some doubt; see the notes after the results.", "values": {"mean_charges_e": {"Lu": 1.51, "Ga": -1.51}, "mean_basin_volumes_Å3": {"Lu": 17.1, "Ga": 26.9}}, "structure": {"cell": {"a": 4.206, "b": 10.52, "c": 3.975}, "sites": [["Lu", "4c", 0, 0.1391, 0.25], ["Ga", "4c", 0, 0.4227, 0.25]], "relaxed_in": "r²SCAN", "starting_structure": "a calculated one from the Materials Project"}, "ground_state": {"method": "r²SCAN", "program": "our DFT code", "energy_above_hull_meV_per_atom": 0, "magnetic_order": "ferromagnetic", "kind_of_order_is_decided_in_this_method": false}, "notes_on_the_results": {"notes": ["The remaining notes are on the crystal's structure and ground state.", "The magnetic order is undecided, since the lowest states are too close to rank with confidence. DFT often gives a metal weak moments that the real one lacks, so this one's may not be real."]}, "run_times": {"this_property": ["Our DFT code, r²SCAN single point with Bader charges (4 atoms, 2,496 k-points, spin-polarised): 46 s on 16 vCPUs (AMD EPYC)."]}}